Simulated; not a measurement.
{"subject": "A step of wet etching: the Si–N bond of Si(OH)₃–NHSi(CH₃)₃, attacked in water by OH⁻, with 3 further water molecules", "context": "The cluster is a free molecule that stands for one site of SiCN, with no lattice to hold it. The etchant is met in TMAH, KOH and ammonia baths. Clusters and etchants are crossed systematically, so this needn't be a workable etch, and one step's rate isn't a film's etch rate.", "cluster_smiles": "C[Si](C)(C)[NH:2][Si:1](O)(O)O", "etchant_smiles": "[OH-:3]", "numbered_atoms": "1 is the centre, 2 leaves it, and 3 or an atom like it attacks. Protons on N, O, S and halogens are free to move, so the names are of the starting forms.", "total_charge": -1, "method": {"search": "A learned potential (OrbMol-v2), with a correction for the solvent that we fitted to DFT, searched at random for the complexes, intermediates and saddles, with protons passing directly or by way of the other molecules. It kept only paths on which the named etchant breaks the named bond, though a water may bind the centre too, and which leave the cluster's other bonds whole. So an attack by another of the molecules, on another bond or on a capping group may be faster. Most of that search ran on a quicker network that we taught to copy the potential, which then refined the lowest. All structures are closed shells, so no path by way of radicals, or of the solid's own electrons and holes, was searched.", "structures_and_vibrations": "B3LYP-D4 in PySCF, in a C-PCM continuum of water with SMD's radii (but at least 2 Å for metals), then converged the lowest candidates, followed each saddle downhill to both its ends by relaxations in short steps, and gave the vibrations, by differences of its forces. Its basis is def2-SVP on H to F, and def2-TZVP on heavier atoms without the main groups' f functions, with diffuse functions on N, chalcogens and halogens. Every structure, vibration and energy here is from DFT or beyond. ", "energies": "Final energies are single points by PySCF, in the def2-TZVPD basis with density fitting, in SMD's continuum of water at 25 °C, with SMD18's radii for Br and I and at least 2 Å for each metal. Elements past Kr have def2's scalar-relativistic core potentials, and there is no other relativity, no spin–orbit coupling and no counterpoise correction. The second continuum is C-PCM, with 1.2 times the van der Waals radii (1.32 Å for H, and at least 2.4 Å for metals) and no surface tensions. The values in a vacuum are on the same structures. There most ions with two or more negative charges don't bind their last electrons, which only the basis holds in. CCSD(T) is a composite estimate of its basis limit in a vacuum, with ωB97M-V's solvation energy added: Hartree–Fock in quadruple zeta, MP2's correlation extrapolated from triple and quadruple zeta (both by PySCF), and Psi4's DLPNO-CCSD(T) less its local MP2 in triple zeta, with its normal cut-offs, but for a tight one on pairs and looser ones on triples. The bases are jun-cc-pV(n+d)Z for H, B to F and Al to Cl, cc-pwCVnZ for the d block, and aug-cc-pwCVnZ less its highest diffuse shell for the heavier p block, with core potentials from Cu on. The d block's outer cores and the heavier p block's d shells are correlated, and other cores are frozen. On 14 small reactions of ours, the local approximation was 0.014 eV (0.6% of their mean size) from canonical CCSD(T) on average, and at most 0.04 eV (3%), and bound every complex a little too weakly.", "charges_and_bond_orders": "Charges, Wiberg's bond orders (both in intrinsic atomic orbitals) and frontier levels are ωB97M-V's in SMD. Atoms are numbered by their lines in that point's own structure, and angles are in degrees.", "free_energies": "A free energy adds to each method's energy the zero-point and thermal terms of a rigid rotor and harmonic oscillator, with Grimme's free-rotor entropy for soft modes, at 1 mol/L. Each state is the lowest arrangement that was found for it, with no symmetry number or entropy of conformers, so values are for one bond. Changes of conformer and of hydrogen bonds, the moves of protons away from an intermediate's centre or within the reactants' and products' complexes, and a metal's uptake of water are all taken to be fast.", "barriers_and_rates": "The barrier is the largest rise in free energy along the path, from the separate reactants, their complex, or any intermediate that is reached before that rise's top. B3LYP-D4, with estimated thermal terms, judges which minima off the path are so reached. But where such a minimum seemed deep enough to raise the barrier, and its way in lay within about 30 kJ/mol of that top, ωB97M-V at 25 °C settles it for all methods. Every method's barrier is along the path that is lowest by ωB97M-V, which needn't be its own lowest. Rates are Eyring's, with no tunnelling or recrossing. The continuum is that of pure water at 25 °C at every temperature, which is a rough stand-in for a hot or concentrated bath, and its own entropy is counted in the energy. Bringing molecules together costs a gas's entropy here, so a barrier from the separate reactants probably grows too fast with temperature, by roughly 15 kJ/mol in 100 K, and these rates give no reliable activation energy."}, "known_errors": "These calculations missed their check against measurements, in every method. On 31 measured rates of molecules in water, ωB97M-V's barriers are 13 kJ/mol (17%) off on average, which is over a hundredfold in rate. It orders 49 of 53 clearly different pairs of molecules' rates rightly, but its differences are about as far off as the measured ones are large. Against 19 etch rates of Si, Ge and their compounds, each taken as one site's barrier, it's 27 kJ/mol (30%) off, and orders only 16 of 21 clear pairs rightly, so it doesn't predict selectivities. Its 22 activation energies are 30 kJ/mol (51%) too low on average. No molecule tested an oxidation, fluoride's attack on Si, or any bond of Si or Ge but Si–O, and nothing tested HfO₂, ZrO₂, a low-k film or any III–V compound but AlN. For Si–N bonds, ωB97M-V's barriers are 38 kJ/mol (40%) too low on average against six etch rates of silicon nitride, and they wrongly make it faster than silica in dilute HF. Water's own path also runs in such a bath, so a barrier above water's doesn't mean that this etchant slows the step. In our own tests, three new searches in place of the one, with an earlier and less thorough way of following them up, moved 102 barriers by 4 kJ/mol (6%) on average, 13 of them by over 10, and by at most 26. Converging and vibrating the structures again in a triple-zeta basis on every atom moved 21 smaller cases' barriers by 1.2 kJ/mol (1.4%) on average, and by at most 4. The forces leave out the grid's response. Adding it, on a finer grid, moved 34 structures' free energies by 0.3 kJ/mol on average (0.4% of a typical barrier), and by at most 3.", "separate_reactants": {"about": "The zero of every level is the cluster alone at 1 mol/L, and the etchant together with its waters at 1 mol/L, each in the continuum.", "cluster": {"centre": "Si6", "centre's_charge": 1.9, "centre's_neighbours": [{"atoms": "Si6–N5", "group": "NH(Si), which leaves", "length_ang": 1.694, "bond_order": 0.82, "charge": -1.2, "hydrogen_bonds_accepted": 0}, {"atoms": "Si6–O7", "group": "OH", "length_ang": 1.649, "bond_order": 0.74, "charge": -0.92, "hydrogen_bonds_accepted": 0, "angle_from_the_leaving_atom": 105}, {"atoms": "Si6–O8", "group": "OH", "length_ang": 1.648, "bond_order": 0.73, "charge": -0.92, "hydrogen_bonds_accepted": 0, "angle_from_the_leaving_atom": 115}, {"atoms": "Si6–O9", "group": "OH", "length_ang": 1.648, "bond_order": 0.73, "charge": -0.92, "hydrogen_bonds_accepted": 0, "angle_from_the_leaving_atom": 115}], "highest_filled_eV": -9.479, "lowest_empty_eV": 0.678}, "etchant_with_its_waters": {"molecules": "OH⁻ + 3 H₂O", "highest_filled_eV": -9.85}}, "mechanism": "associative: the centre takes a new group, and the bond breaks afterwards", "lowest_path_found": [{"point": "the reactants' complex", "molecules": "Si₂C₃H₁₂NO₃⁻ + 4 H₂O", "free_energy_at_25_C_kJ_per_mol": {"ωB97M-V": -4.5, "PBE0-D3(BJ)": -6.5, "r²SCAN-D4": -10.3, "LC-ωPBE-D3(BJ)": -0.4, "ωB97M-V in C-PCM": -0.8}, "energy_without_thermal_terms_by_ωB97M-V_kJ_per_mol": -84.7, "centre": "Si6", "centre's_charge": 1.83, "centre's_neighbours": [{"atoms": "Si6–N5", "group": "NH(Si), which leaves", "length_ang": 1.742, "bond_order": 0.7, "charge": -1.18, "hydrogen_bonds_accepted": 1}, {"atoms": "Si6–O7", "group": "O", "length_ang": 1.592, "bond_order": 0.94, "charge": -1.08, "hydrogen_bonds_accepted": 2, "angle_from_the_leaving_atom": 111}, {"atoms": "Si6–O8", "group": "OH", "length_ang": 1.659, "bond_order": 0.72, "charge": -0.95, "hydrogen_bonds_accepted": 0, "angle_from_the_leaving_atom": 112}, {"atoms": "Si6–O9", "group": "OH", "length_ang": 1.672, "bond_order": 0.69, "charge": -0.93, "hydrogen_bonds_accepted": 0, "angle_from_the_leaving_atom": 106}]}, {"point": "saddle 1", "what": "Between the two ends of its descents, Si6–O10 forms.", "unstable_mode_per_cm": "192i", "that_mode_mostly_changes": ["Si6–O10"], "free_energy_at_25_C_kJ_per_mol": {"ωB97M-V": 42.2, "PBE0-D3(BJ)": 47.7, "r²SCAN-D4": 41.1, "LC-ωPBE-D3(BJ)": 49.2, "ωB97M-V in C-PCM": 43.7}, "energy_without_thermal_terms_by_ωB97M-V_kJ_per_mol": -31.2, "centre": "Si6", "centre's_charge": 1.84, "centre's_neighbours": [{"atoms": "Si6–N5", "group": "NH(Si), which leaves", "length_ang": 1.724, "bond_order": 0.74, "charge": -1.17, "hydrogen_bonds_accepted": 1}, {"atoms": "Si6–O7", "group": "OH", "length_ang": 1.662, "bond_order": 0.72, "charge": -0.92, "hydrogen_bonds_accepted": 0, "angle_from_the_leaving_atom": 118}, {"atoms": "Si6–O8", "group": "OH", "length_ang": 1.684, "bond_order": 0.66, "charge": -0.93, "hydrogen_bonds_accepted": 0, "angle_from_the_leaving_atom": 103}, {"atoms": "Si6–O9", "group": "OH", "length_ang": 1.667, "bond_order": 0.71, "charge": -0.92, "hydrogen_bonds_accepted": 0, "angle_from_the_leaving_atom": 117}, {"atoms": "Si6–O10", "group": "OH", "length_ang": 2.373, "bond_order": 0.22, "charge": -0.91, "hydrogen_bonds_accepted": 2, "angle_from_the_leaving_atom": 81}]}, {"point": "intermediate 1", "what": "an adduct", "molecules": "Si₂C₃H₁₄NO₄⁻ + 3 H₂O", "free_energy_at_25_C_kJ_per_mol": {"ωB97M-V": 23.3, "PBE0-D3(BJ)": 31.2, "r²SCAN-D4": 24.4, "LC-ωPBE-D3(BJ)": 30.7, "ωB97M-V in C-PCM": 27.2}, "energy_without_thermal_terms_by_ωB97M-V_kJ_per_mol": -67.4, "centre": "Si6", "centre's_charge": 1.81, "centre's_neighbours": [{"atoms": "Si6–N5", "group": "NH(Si), which leaves", "length_ang": 1.759, "bond_order": 0.7, "charge": -1.16, "hydrogen_bonds_accepted": 1}, {"atoms": "Si6–O7", "group": "OH", "length_ang": 1.724, "bond_order": 0.63, "charge": -0.89, "hydrogen_bonds_accepted": 1, "angle_from_the_leaving_atom": 118}, {"atoms": "Si6–O8", "group": "OH", "length_ang": 1.764, "bond_order": 0.56, "charge": -0.95, "hydrogen_bonds_accepted": 0, "angle_from_the_leaving_atom": 94}, {"atoms": "Si6–O9", "group": "OH", "length_ang": 1.701, "bond_order": 0.68, "charge": -0.93, "hydrogen_bonds_accepted": 0, "angle_from_the_leaving_atom": 123}, {"atoms": "Si6–O10", "group": "OH", "length_ang": 1.802, "bond_order": 0.53, "charge": -0.92, "hydrogen_bonds_accepted": 1, "angle_from_the_leaving_atom": 89}]}, {"point": "saddle 2", "what": "Between the two ends of its descents, H33 moves from O12 to N5.", "unstable_mode_per_cm": "1053i", "that_mode_mostly_changes": ["N5–H33", "O12–H33"], "free_energy_at_25_C_kJ_per_mol": {"ωB97M-V": 51.9, "PBE0-D3(BJ)": 54.0, "r²SCAN-D4": 42.7, "LC-ωPBE-D3(BJ)": 56.2, "ωB97M-V in C-PCM": 54.9}, "energy_without_thermal_terms_by_ωB97M-V_kJ_per_mol": -29.6, "centre": "Si6", "centre's_charge": 1.82, "centre's_neighbours": [{"atoms": "Si6–N5", "group": "NH(Si), which leaves", "length_ang": 1.894, "bond_order": 0.53, "charge": -1.05, "hydrogen_bonds_accepted": 1}, {"atoms": "Si6–O7", "group": "OH", "length_ang": 1.783, "bond_order": 0.57, "charge": -0.97, "hydrogen_bonds_accepted": 0, "angle_from_the_leaving_atom": 175}, {"atoms": "Si6–O8", "group": "OH", "length_ang": 1.706, "bond_order": 0.64, "charge": -0.89, "hydrogen_bonds_accepted": 1, "angle_from_the_leaving_atom": 87}, {"atoms": "Si6–O9", "group": "OH", "length_ang": 1.701, "bond_order": 0.67, "charge": -0.93, "hydrogen_bonds_accepted": 0, "angle_from_the_leaving_atom": 89}, {"atoms": "Si6–O11", "group": "OH", "length_ang": 1.687, "bond_order": 0.69, "charge": -0.94, "hydrogen_bonds_accepted": 0, "angle_from_the_leaving_atom": 93}], "other_changing_bonds": [{"atoms": "N5–H33", "length_ang": 1.334, "bond_order": 0.4}, {"atoms": "O12–H33", "length_ang": 1.2, "bond_order": 0.45}]}, {"point": "intermediate 2", "what": "an adduct", "molecules": "Si₂C₃H₁₅NO₄ + OH⁻ + 2 H₂O", "free_energy_at_25_C_kJ_per_mol": {"ωB97M-V": 30.1, "PBE0-D3(BJ)": 35.5, "r²SCAN-D4": 26.6, "LC-ωPBE-D3(BJ)": 34.5, "ωB97M-V in C-PCM": 37.9}, "energy_without_thermal_terms_by_ωB97M-V_kJ_per_mol": -56.6, "centre": "Si6", "centre's_charge": 1.84, "centre's_neighbours": [{"atoms": "Si6–N5", "group": "NH₂(Si), which leaves", "length_ang": 2.036, "bond_order": 0.39, "charge": -0.92, "hydrogen_bonds_accepted": 0}, {"atoms": "Si6–O7", "group": "OH", "length_ang": 1.692, "bond_order": 0.65, "charge": -0.9, "hydrogen_bonds_accepted": 1, "angle_from_the_leaving_atom": 85}, {"atoms": "Si6–O8", "group": "OH", "length_ang": 1.683, "bond_order": 0.69, "charge": -0.93, "hydrogen_bonds_accepted": 0, "angle_from_the_leaving_atom": 84}, {"atoms": "Si6–O9", "group": "OH", "length_ang": 1.659, "bond_order": 0.74, "charge": -0.97, "hydrogen_bonds_accepted": 0, "angle_from_the_leaving_atom": 90}, {"atoms": "Si6–O10", "group": "OH", "length_ang": 1.742, "bond_order": 0.61, "charge": -0.96, "hydrogen_bonds_accepted": 0, "angle_from_the_leaving_atom": 174}]}, {"point": "saddle 3", "what": "Between the two ends of its descents, Si6–N5 breaks and H26 moves from O9 to O11.", "unstable_mode_per_cm": "130i", "that_mode_mostly_changes": ["N5–Si6"], "free_energy_at_25_C_kJ_per_mol": {"ωB97M-V": 33.0, "PBE0-D3(BJ)": 39.9, "r²SCAN-D4": 29.0, "LC-ωPBE-D3(BJ)": 42.1, "ωB97M-V in C-PCM": 37.6}, "energy_without_thermal_terms_by_ωB97M-V_kJ_per_mol": -45.7, "centre": "Si6", "centre's_charge": 1.88, "centre's_neighbours": [{"atoms": "Si6–N5", "group": "NH₂(Si), which leaves", "length_ang": 2.468, "bond_order": 0.19, "charge": -0.96, "hydrogen_bonds_accepted": 0}, {"atoms": "Si6–O7", "group": "OH", "length_ang": 1.671, "bond_order": 0.68, "charge": -0.89, "hydrogen_bonds_accepted": 1, "angle_from_the_leaving_atom": 81}, {"atoms": "Si6–O8", "group": "OH", "length_ang": 1.662, "bond_order": 0.71, "charge": -0.92, "hydrogen_bonds_accepted": 0, "angle_from_the_leaving_atom": 78}, {"atoms": "Si6–O9", "group": "OH", "length_ang": 1.627, "bond_order": 0.8, "charge": -0.97, "hydrogen_bonds_accepted": 0, "angle_from_the_leaving_atom": 83}, {"atoms": "Si6–O10", "group": "OH", "length_ang": 1.697, "bond_order": 0.66, "charge": -0.94, "hydrogen_bonds_accepted": 0, "angle_from_the_leaving_atom": 174}], "other_changing_bonds": [{"atoms": "O9–H26", "length_ang": 1.035, "bond_order": 0.63}, {"atoms": "O11–H26", "length_ang": 1.52, "bond_order": 0.21}]}, {"point": "the products' complex", "molecules": "SiC₃H₁₁N + SiH₃O₄⁻ + 3 H₂O", "free_energy_at_25_C_kJ_per_mol": {"ωB97M-V": -39.3, "PBE0-D3(BJ)": -39.9, "r²SCAN-D4": -47.9, "LC-ωPBE-D3(BJ)": -33.8, "ωB97M-V in C-PCM": -32.5}, "energy_without_thermal_terms_by_ωB97M-V_kJ_per_mol": -115.3, "centre": "Si6", "centre's_charge": 1.86, "centre's_neighbours": [{"atoms": "Si6–N5", "group": "NH₂(Si), which leaves", "length_ang": 3.887, "bond_order": 0, "charge": -0.99, "hydrogen_bonds_accepted": 1}, {"atoms": "Si6–O7", "group": "O", "length_ang": 1.59, "bond_order": 0.95, "charge": -1.09, "hydrogen_bonds_accepted": 2}, {"atoms": "Si6–O8", "group": "OH", "length_ang": 1.652, "bond_order": 0.73, "charge": -0.97, "hydrogen_bonds_accepted": 0}, {"atoms": "Si6–O9", "group": "OH", "length_ang": 1.656, "bond_order": 0.71, "charge": -0.96, "hydrogen_bonds_accepted": 0}, {"atoms": "Si6–O10", "group": "OH", "length_ang": 1.67, "bond_order": 0.68, "charge": -0.94, "hydrogen_bonds_accepted": 0}]}], "barrier": {"at_25_C_kJ_per_mol": {"ωB97M-V": 56.3, "PBE0-D3(BJ)": 60.5, "r²SCAN-D4": 53.0, "LC-ωPBE-D3(BJ)": 56.6, "ωB97M-V in C-PCM": 55.7}, "range_over_the_methods_kJ_per_mol": 7.5, "that_range_as_percent_of_ωB97M-V's_barrier": 13, "by_ωB97M-V_it_runs": "from the reactants' complex to saddle 2", "its_parts_by_ωB97M-V_kJ_per_mol": {"energy_in_a_vacuum": 56.2, "the_continuum": -1.1, "zero_point_energy": -4.2, "thermal_enthalpy": -4.5, "minus_T_times_entropy": 10.0}, "the_same_rise_by_the_structures'_B3LYP-D4_kJ_per_mol": 75.9}, "rates": [{"celsius": 25, "barrier_by_ωB97M-V_kJ_per_mol": 56.3, "log10_of_the_rate_per_second_with_1_mol_per_L_of_etchant": {"ωB97M-V": 2.9, "PBE0-D3(BJ)": 2.2, "r²SCAN-D4": 3.5, "LC-ωPBE-D3(BJ)": 2.9, "ωB97M-V in C-PCM": 3.0}, "log10_of_the_dilute_rate_constant_from_the_separate_reactants_by_ωB97M-V_L_per_mol_s": 3.7}, {"celsius": 80, "barrier_by_ωB97M-V_kJ_per_mol": 64.8, "log10_of_the_rate_per_second_with_1_mol_per_L_of_etchant": {"ωB97M-V": 3.3, "PBE0-D3(BJ)": 3.0, "r²SCAN-D4": 4.6, "LC-ωPBE-D3(BJ)": 2.6, "ωB97M-V in C-PCM": 2.8}}], "another_path": {"mechanism": "associative: the centre takes a new group, and the bond breaks afterwards", "points": ["the reactants' complex", "saddle 1", "intermediate 1", {"point": "saddle 4", "what": "Between the two ends of its descents, Si6–N5 breaks, H26 moves from O9 to O11 and H32 moves from O11 to N5.", "unstable_mode_per_cm": "1028i", "that_mode_mostly_changes": ["O11–H32", "N5–H32"], "free_energy_at_25_C_kJ_per_mol": {"ωB97M-V": 56.4, "PBE0-D3(BJ)": 55.6, "r²SCAN-D4": 45.7, "LC-ωPBE-D3(BJ)": 58.5, "ωB97M-V in C-PCM": 59.9}, "energy_without_thermal_terms_by_ωB97M-V_kJ_per_mol": -16.3, "centre": "Si6", "centre's_charge": 1.83, "centre's_neighbours": [{"atoms": "Si6–N5", "group": "NH₂(Si), which leaves", "length_ang": 1.928, "bond_order": 0.51, "charge": -1.03, "hydrogen_bonds_accepted": 0}, {"atoms": "Si6–O7", "group": "OH", "length_ang": 1.697, "bond_order": 0.68, "charge": -0.92, "hydrogen_bonds_accepted": 0, "angle_from_the_leaving_atom": 92}, {"atoms": "Si6–O8", "group": "OH", "length_ang": 1.685, "bond_order": 0.68, "charge": -0.92, "hydrogen_bonds_accepted": 0, "angle_from_the_leaving_atom": 88}, {"atoms": "Si6–O9", "group": "OH", "length_ang": 1.693, "bond_order": 0.67, "charge": -0.92, "hydrogen_bonds_accepted": 1, "angle_from_the_leaving_atom": 91}, {"atoms": "Si6–O10", "group": "OH", "length_ang": 1.776, "bond_order": 0.55, "charge": -0.9, "hydrogen_bonds_accepted": 1, "angle_from_the_leaving_atom": 177}], "other_changing_bonds": [{"atoms": "N5–H32", "length_ang": 1.253, "bond_order": 0.47}, {"atoms": "O11–H32", "length_ang": 1.268, "bond_order": 0.39}], "other_imaginary_modes_counted_as_real_per_cm": ["2i"]}, "the products' complex"], "barrier_at_25_C_kJ_per_mol": {"ωB97M-V": 60.8, "PBE0-D3(BJ)": 62.1, "r²SCAN-D4": 56.0, "LC-ωPBE-D3(BJ)": 58.8, "ωB97M-V in C-PCM": 60.7}}, "net_reaction": {"about": "That bond's reaction with the neutral reagent, between separate molecules in the continuum with no explicit water, each at 1 mol/L but for water, which is pure. Against eight measured equilibria, ωB97M-V's net reactions are 28 kJ/mol (109%) too favourable for the four in which HF replaces a borate's OH, and 6 (47%) off on average for the rest.", "smiles": "C[Si](C)(C)N[Si](O)(O)O + O >> C[Si](C)(C)N + O[Si](O)(O)O", "free_energy_at_25_C_kJ_per_mol": {"ωB97M-V": -35.2, "PBE0-D3(BJ)": -32.1, "r²SCAN-D4": -38.3, "LC-ωPBE-D3(BJ)": -29.8, "CCSD(T)": -35.7, "ωB97M-V in C-PCM": -41.3}, "energy_without_thermal_terms_by_ωB97M-V_kJ_per_mol": -17.3}, "other_saddles_or_held_points": {"about": "These are the structures' own B3LYP-D4 energies, with no thermal terms, above the reactants' complex. None is on the paths above.", "list": [{"between": ["the products' complex", "an adduct"], "is_a_saddle": true, "energy_kJ_per_mol": 46.2, "changing_bonds_ang": ["N–Si 2.35"]}, {"between": ["intermediate 2", "an adduct"], "is_a_saddle": true, "energy_kJ_per_mol": 57.0, "changing_bonds_ang": ["O–H 1.26", "O–H 1.17"]}, {"between": ["the reactants' complex", "an adduct"], "is_a_saddle": true, "energy_kJ_per_mol": 85.4, "changing_bonds_ang": ["Si–O 2.43"]}]}, "starts_in_the_search": 9329, "series": ["Si(OH)₃ bound to N, in which what changes is the group that leaves", "Si(OH)₃–NHSi(CH₃)₃ with each etchant"], "structures_ang": {"the separate cluster": ["C 1.426 1.243 0.426", "Si 0.857 -0.470 -0.054", "C 1.363 -1.723 1.239", "C 1.576 -0.962 -1.709", "N -0.893 -0.446 -0.171", "Si -2.024 0.796 0.048", "O -3.482 0.090 -0.260", "O -2.001 1.513 1.532", "O -1.778 2.128 -0.890", "H 2.525 1.259 0.508", "H 1.133 1.993 -0.325", "H 1.011 1.551 1.399", "H 0.973 -2.724 0.988", "H 2.461 -1.797 1.310", "H 0.973 -1.445 2.232", "H 2.676 -1.025 -1.660", "H 1.308 -0.231 -2.490", "H 1.195 -1.949 -2.024", "H -1.311 -1.348 -0.408", "H -4.280 0.628 -0.155", "H -2.039 0.931 2.305", "H -1.669 1.986 -1.842"], "the reactants' complex": ["C -1.034 -1.347 1.214", "Si 0.717 -1.182 0.580", "C 1.917 -1.985 1.770", "C 0.831 -2.016 -1.094", "N 1.174 0.513 0.484", "Si 0.517 1.766 -0.532", "O -1.072 1.682 -0.565", "O 1.206 1.767 -2.041", "O 1.131 3.204 0.059", "O -2.303 2.034 1.712", "O 0.191 1.681 2.981", "O -0.146 0.239 -3.911", "O -2.274 0.102 -2.220", "H -1.149 -0.884 2.207", "H -1.754 -0.875 0.529", "H -1.297 -2.414 1.301", "H 1.702 -3.061 1.875", "H 1.851 -1.525 2.770", "H 2.956 -1.881 1.415", "H 0.608 -3.094 -1.013", "H 0.110 -1.576 -1.801", "H 1.839 -1.907 -1.526", "H 2.183 0.625 0.617", "H -2.835 1.240 1.869", "H 0.764 1.209 -2.724", "H -1.856 1.879 0.815", "H -0.730 1.832 2.671", "H 0.266 -0.636 -3.976", "H 0.603 1.221 2.212", "H -0.959 0.096 -3.357", "H 0.996 3.350 1.007", "H -2.334 -0.763 -1.789", "H -1.819 0.705 -1.537"], "saddle 1": ["C -1.620 -0.698 2.519", "Si -0.412 0.457 1.680", "C 1.082 0.715 2.783", "C -1.226 2.108 1.343", "N 0.040 -0.176 0.107", "Si 1.033 -1.526 -0.303", "O 0.374 -2.694 -1.285", "O 1.010 -2.467 1.093", "O 2.676 -1.264 -0.404", "O 1.094 -0.377 -2.379", "O 1.740 2.133 -1.981", "O -1.204 -0.152 -3.565", "O -2.532 -0.748 -1.191", "H -1.945 -0.278 3.486", "H -1.167 -1.683 2.710", "H -2.517 -0.850 1.896", "H 1.812 1.384 2.299", "H 0.781 1.173 3.741", "H 1.593 -0.234 3.013", "H -0.532 2.792 0.825", "H -1.538 2.590 2.284", "H -2.120 1.987 0.709", "H 0.093 0.561 -0.595", "H 0.225 -2.338 -2.174", "H 1.588 -2.176 1.810", "H 2.897 -0.662 -1.131", "H 1.711 -0.778 -3.008", "H 1.055 2.650 -2.429", "H 1.498 1.167 -2.167", "H -1.290 0.773 -3.838", "H -0.285 -0.220 -3.123", "H -1.727 -0.641 -0.636", "H -2.189 -0.530 -2.088"], "intermediate 1": ["C 1.103 -1.160 2.689", "Si 0.717 0.294 1.569", "C 2.111 1.544 1.701", "C -0.867 1.122 2.138", "N 0.656 -0.156 -0.121", "Si -0.173 -1.502 -0.892", "O -1.409 -1.153 -2.041", "O -1.406 -1.617 0.364", "O 0.234 -3.128 -0.603", "O 1.067 -1.468 -2.199", "O -3.025 0.977 -1.602", "O 0.959 0.900 -3.587", "O -0.451 2.148 -1.427", "H 2.051 -1.639 2.391", "H 1.206 -0.829 3.736", "H 0.309 -1.921 2.648", "H 2.233 1.888 2.742", "H 1.911 2.429 1.074", "H 3.070 1.109 1.375", "H -0.726 1.531 3.153", "H -1.718 0.426 2.174", "H -1.135 1.958 1.473", "H 1.544 0.046 -0.582", "H 1.043 0.023 -3.134", "H -1.999 -0.856 0.398", "H -0.332 -3.519 0.077", "H 1.030 -2.246 -2.772", "H -2.503 0.142 -1.731", "H -3.409 0.897 -0.716", "H -1.048 -0.967 -2.920", "H 0.445 1.434 -2.944", "H -0.085 1.380 -0.917", "H -1.400 1.914 -1.514"], "saddle 2": ["C -1.928 0.893 -1.987", "Si -1.445 0.592 -0.205", "C -1.077 2.234 0.613", "C -2.876 -0.221 0.692", "N -0.067 -0.515 -0.011", "Si 1.367 -0.653 -1.240", "O 2.708 -0.627 -2.414", "O 1.503 1.045 -1.156", "O 0.326 -1.430 -2.338", "O 1.327 -2.788 2.256", "O 2.256 -1.680 -0.238", "O 0.769 -0.210 2.359", "O 2.414 1.756 1.425", "H -2.780 1.593 -2.020", "H -2.234 -0.039 -2.487", "H -1.101 1.336 -2.564", "H -0.809 2.107 1.673", "H -0.255 2.768 0.112", "H -1.976 2.872 0.566", "H -3.779 0.411 0.648", "H -2.632 -0.389 1.755", "H -3.124 -1.198 0.244", "H -0.460 -1.458 0.068", "H 3.132 -1.490 -2.516", "H 2.199 1.366 -1.747", "H 1.062 -1.840 2.440", "H 0.491 -3.268 2.160", "H 0.025 0.099 2.896", "H 1.833 -2.041 0.565", "H 0.772 -1.617 -3.176", "H 1.854 1.090 1.898", "H 2.142 1.619 0.493", "H 0.364 -0.317 1.235"], "intermediate 2": ["C -2.010 -1.346 1.623", "Si -0.640 -1.432 0.366", "C -1.065 -2.691 -0.946", "C 1.002 -1.826 1.149", "N -0.462 0.149 -0.508", "Si -0.866 1.965 0.318", "O 0.036 1.400 1.634", "O -2.467 1.504 0.080", "O -0.002 2.697 -0.893", "O -1.374 3.448 1.079", "O 1.996 1.293 -1.831", "O 2.779 1.263 0.716", "O 2.328 -1.188 -2.602", "H -2.981 -1.141 1.146", "H -2.082 -2.321 2.132", "H -1.824 -0.573 2.383", "H -1.207 -3.686 -0.492", "H -1.999 -2.419 -1.465", "H -0.266 -2.775 -1.701", "H 1.247 -1.125 1.960", "H 0.970 -2.844 1.572", "H 1.813 -1.793 0.404", "H -1.052 0.128 -1.346", "H 0.012 2.011 2.385", "H -3.086 2.187 0.377", "H 0.754 2.172 -1.320", "H -0.676 4.115 1.126", "H 2.546 1.856 -2.394", "H 2.188 -0.222 -2.318", "H 1.900 1.274 1.145", "H 2.554 1.281 -0.263", "H 0.494 0.207 -0.882", "H 1.438 -1.567 -2.636"], "saddle 3": ["C -2.079 -1.425 1.493", "Si -0.654 -1.524 0.290", "C -0.974 -2.915 -0.926", "C 0.964 -1.825 1.171", "N -0.524 0.007 -0.587", "Si -0.838 2.232 0.434", "O 0.061 1.505 1.640", "O -2.404 1.709 0.243", "O 0.004 2.722 -0.870", "O -1.227 3.714 1.162", "O 1.926 1.354 -1.847", "O 2.777 1.229 0.673", "O 2.342 -1.121 -2.636", "H -3.026 -1.217 0.969", "H -2.192 -2.386 2.022", "H -1.921 -0.635 2.242", "H -1.069 -3.882 -0.404", "H -1.907 -2.741 -1.488", "H -0.151 -3.003 -1.655", "H 1.153 -1.069 1.946", "H 0.948 -2.817 1.653", "H 1.808 -1.808 0.462", "H -1.239 0.100 -1.312", "H 0.104 2.042 2.447", "H -3.054 2.373 0.521", "H 0.760 2.153 -1.287", "H -0.514 4.367 1.167", "H 2.447 1.942 -2.412", "H 2.170 -0.166 -2.345", "H 1.907 1.270 1.115", "H 2.534 1.279 -0.300", "H 0.373 0.108 -1.066", "H 1.495 -1.573 -2.516"], "the products' complex": ["C -1.564 1.135 -1.538", "Si -1.935 -0.068 -0.158", "C -3.736 -0.579 -0.233", "C -0.836 -1.572 -0.239", "N -1.553 0.755 1.355", "Si 2.197 1.499 0.653", "O 2.403 -0.036 1.011", "O 0.832 2.140 1.327", "O 2.227 1.802 -0.975", "O 3.418 2.511 1.173", "O 1.043 -1.234 2.906", "O 2.921 -1.840 -0.761", "O 1.687 -0.330 -2.642", "H -1.771 0.677 -2.519", "H -2.189 2.040 -1.451", "H -0.508 1.447 -1.520", "H -3.984 -1.276 0.585", "H -3.962 -1.081 -1.189", "H -4.400 0.298 -0.146", "H -1.047 -2.260 0.597", "H 0.225 -1.288 -0.189", "H -1.001 -2.124 -1.180", "H -2.176 1.532 1.586", "H 2.091 -0.992 -2.021", "H -0.005 1.585 1.320", "H 1.997 1.054 -1.577", "H 3.501 2.613 2.132", "H 1.541 -0.756 2.170", "H 0.213 -1.516 2.496", "H 2.727 -1.144 -0.040", "H 2.428 -2.630 -0.494", "H -1.517 0.146 2.175", "H 0.735 -0.507 -2.612"], "saddle 4": ["C -1.706 -2.000 1.512", "Si -0.327 -2.083 0.252", "C -0.617 -3.545 -0.884", "C 1.338 -2.271 1.079", "N -0.319 -0.645 -0.794", "Si -0.660 1.162 -0.217", "O -2.337 0.941 -0.361", "O 0.229 0.818 1.172", "O 0.166 1.773 -1.563", "O -0.974 2.795 0.407", "O 1.751 -0.356 -2.181", "O 0.887 4.461 1.348", "O 1.881 3.911 -1.255", "H -1.576 -1.152 2.202", "H -2.684 -1.890 1.015", "H -1.733 -2.928 2.108", "H -0.634 -4.488 -0.312", "H -1.580 -3.452 -1.413", "H 0.181 -3.622 -1.641", "H 1.530 -1.468 1.805", "H 1.382 -3.235 1.612", "H 2.148 -2.262 0.332", "H -0.945 -0.836 -1.585", "H -2.620 0.073 -0.676", "H 0.265 1.559 1.792", "H 0.777 1.107 -1.971", "H -1.599 3.302 -0.128", "H 2.532 -0.260 -1.617", "H 1.686 4.204 -0.340", "H 0.179 3.823 1.044", "H 1.360 3.994 2.053", "H 0.768 -0.589 -1.415", "H 1.253 3.160 -1.384"]}, "run_times": ["search by a learned potential (OrbMol-v2) plus a model of solvation (33 atoms): 832 s on 32 vCPUs (AMD EPYC).", "convergence of saddles, with the descents to their ends, by B3LYP-D4 in C-PCM water, in PySCF, 8 runs (33 atoms): 807 to 1,427 s each on 16 vCPUs (AMD EPYC, Intel Xeon).", "relaxation of the lowest candidates by B3LYP-D4 in C-PCM water, in PySCF, 4 runs (33 atoms): 493 to 646 s each on 16 vCPUs (AMD EPYC, Intel Xeon).", "vibrations by B3LYP-D4 in C-PCM water, in PySCF, 8 runs (33 atoms): 711 to 1,099 s each on 32 vCPUs (AMD EPYC, Intel Xeon).", "def2-TZVPD single points in PySCF, in four functionals in SMD water, and in ωB97M-V also in C-PCM and a vacuum, 11 runs (33 atoms): 799 to 1,186 s each on 8 vCPUs (AMD EPYC, Intel Xeon).", "search by a learned potential (OrbMol-v2) plus a model of solvation, 3 runs (11 to 22 atoms): 29 to 298 s each on 16 vCPUs (AMD EPYC, Intel Xeon).", "relaxation of the lowest candidates by B3LYP-D4 in C-PCM water, in PySCF (22 atoms): 282 s on 8 vCPUs (AMD EPYC).", "vibrations by B3LYP-D4 in C-PCM water, in PySCF (22 atoms): 285 s on 16 vCPUs (AMD EPYC).", "relaxation of the lowest candidates by B3LYP-D4 in C-PCM water, in PySCF, 4 runs (3 to 16 atoms): 17 to 108 s each on 4 vCPUs (AMD EPYC).", "vibrations by B3LYP-D4 in C-PCM water, in PySCF, 4 runs (3 to 16 atoms): 7 to 258 s each on 4 vCPUs (AMD EPYC).", "search by a learned potential (OrbMol-v2) plus a model of solvation, 2 runs (3 to 9 atoms): 10 to 208 s each on 4 vCPUs (AMD EPYC).", "def2-TZVPD single points in PySCF, in four functionals in SMD water, and in ωB97M-V also in C-PCM and a vacuum, 5 runs (3 to 22 atoms): 18 to 578 s each on 4 vCPUs (AMD EPYC, Intel Xeon)."]}